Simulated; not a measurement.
{"formula": "Ti2Mn4Ga3C3", "space_group": "C2/c", "property": "orbital make-up of the electronic states", "method": {"name": "r²SCAN, with Löwdin's projections of the states", "program": "our DFT code", "known_error": "In our tests on 61 crystals, our DFT code and VASP agreed within 0.05 eV on a centre and 1 point on a share nine times in ten, but another choice of orbitals often changes a share by 10 to 60% of itself, and typically moves a centre by 0.1 eV, or by 0.3 for an early metal's d and 0.7 for a metal's p."}, "notes": ["Our DFT code projects the states on free atoms' orbitals, made orthogonal by Löwdin's method, and our own script averages over energy, so counts and shares are approximate.", "A shell's centre is the mean energy of the middle 80% of its filled states, over all its element's atoms, and its marks are the means around their 10% and 90% points. Its count includes its share of the bonds, so a formally empty shell has one too.", "Energies are from the Fermi level, and states are counted down to −12 eV, or −17 for Ti 3d, Ga 4s, Ga 4p and C 2p. A shell may have gaps between its marks, so its centre is a mean and needn't be a level. Weight in a distant band can pull a mark far out, and the centre too.", "Densities of states are of both spins, and are converged to about 5%, except beside narrow peaks and in dips. Those at the Fermi level are averaged over about 0.1 eV, so beside a steep edge they take in its tail.", "The rest of the states lies in shells that aren't named, such as most elements' outer s, or in no orbital, as between the atoms. Most metals' empty p shells aren't projected on, so their neighbours' counts and shares take in part of that weight.", "The remaining notes are on the crystal's structure and ground state.", "r²SCAN can give a metal moments that are too large, or that the real one lacks, and can choose the wrong order."], "values": {"filled_shells": {"Ti 3d": {"electrons_per_atom": 2.9, "centre_eV": -2.62, "lower_mark_eV": -7.3, "upper_mark_eV": -0.4}, "Mn 3d": {"electrons_per_atom": 5.6, "centre_eV": -2.9, "lower_mark_eV": -5.5, "upper_mark_eV": -0.8}, "Ga 4s": {"electrons_per_atom": 1.2, "centre_eV": -6.77, "lower_mark_eV": -9.9, "upper_mark_eV": -2.8}, "Ga 4p": {"electrons_per_atom": 2.4, "centre_eV": -3.63, "lower_mark_eV": null, "upper_mark_eV": -1.1}, "C 2p": {"electrons_per_atom": 3.4, "centre_eV": -4.51, "lower_mark_eV": -6.2, "upper_mark_eV": -2.1}}, "states_at_the_fermi_level_per_eV_per_atom": 0.44, "mean_states_per_eV_per_atom_in_ranges_from_the_fermi_level": {"−1.5 to 0 eV": 0.5, "−0.3 to 0 eV": 0.4, "0 to 0.3 eV": 0.42, "0 to 1.5 eV": 0.54}, "shares_at_the_fermi_level_percent": {"Mn 3d": 51, "Ti 3d": 26, "C 2p": 9, "Ga 4p": 8, "Ga 4s": 2, "the rest": 4}, "states_at_the_fermi_level_per_eV_per_atom_of_its_element": {"Ti 3d": 0.69, "Mn 3d": 0.67, "Ga 4s": 0.032, "Ga 4p": 0.15, "C 2p": 0.15}}, "structure": {"cell": {"a": 8.903, "b": 5.121, "c": 12.998, "beta": 103.2}, "sites": [["Ti", "8f", 0.0507, 0.0829, 0.904], ["Mn", "8f", 0.1115, 0.415, 0.0833], ["Mn", "8f", 0.2228, 0.4179, 0.4167], ["Ga", "4e", 0, 0.5342, 0.25], ["Ga", "8f", 0.1916, 0.1077, 0.2506], ["C", "4c", 0.25, 0.25, 0], ["C", "8f", 0.0839, 0.2515, 0.5]], "relaxed_in": "r²SCAN", "starting_structure": "a calculated one from the Open Quantum Materials Database"}, "ground_state": {"method": "r²SCAN", "program": "our DFT code", "energy_above_hull_meV_per_atom": 78, "magnetic_order": "ferromagnetic"}, "notes_on_the_results": {"notes": ["Part of Ga 4p lies far down, among the s bands, which pull its lower mark down to −8.4 eV, so that isn't given as a value.", "Within 1.5 eV of the Fermi level the density of states, per eV and atom and averaged over about 0.1 eV, is highest (0.71) at +1.25 eV. Within 1.5 eV of the Fermi level it is lowest (0.37) at −0.30 eV."]}, "run_times": {"this_property": ["Our DFT code, r²SCAN single point with density of states (24 atoms, 8×8×8 k-mesh, 15×15×15 k-mesh for the density of states, spin-polarised): 7.0 min on 16 vCPUs (AMD EPYC)."]}}